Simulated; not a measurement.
{"formula": "Y3Os", "space_group": "Pnma", "property": "plasma frequency and Fermi velocity", "method": {"name": "r²SCAN", "program": "The DFT code and BoltzTraP2 26.3.1", "known_error": "In our tests on 28 metals, its plasma frequencies missed the measured ones by 13% in the median and were mostly too high, most of all in the magnets Fe and FeSn, at 1.7 and 2.6 times the measured."}, "notes": ["BoltzTraP2 interpolated the bands from 612 irreducible k-points. The sums over the Fermi surface are at 300 K, without spin–orbit coupling. The plasma frequency is Drude's, unscreened. All electrons are taken to have one mean free path λ, which isn't calculated. Correlations that make electrons heavier are left out."], "values": {"plasma_frequency_eV": 1.93, "rms_fermi_velocity_1e5_m_per_s": 2.35, "resistivity_times_mean_free_path_1e-16_ohm_m2": 33.4, "lowest_plasma_frequency_eV": 1.9, "highest_plasma_frequency_eV": 1.95, "resistivity_times_mean_free_path_along_best_axis_1e-16_ohm_m2": 31.1, "resistivity_times_mean_free_path_along_worst_axis_1e-16_ohm_m2": 35.4}, "structure": {"cell": {"a": 7.397, "b": 9.098, "c": 6.388}, "sites": [["Y", "4c", 0.044, 0.25, 0.13], ["Y", "8d", 0.1727, 0.0642, 0.6696], ["Os", "4c", 0.3838, 0.25, 0.9651]], "relaxed_in": "r²SCAN", "starting_structure": "a calculated one from the Materials Project"}, "ground_state": {"method": "r²SCAN", "program": "dft", "energy_above_hull_meV_per_atom": 0, "magnetic_order": "none"}, "notes_on_the_results": {"notes": ["The plasma frequency is 1.95 eV along a, 1.94 along c and 1.90 along b, with a root mean square of 1.93. On their own k-mesh, these sums have 0.70 states per eV and atom at the Fermi level.", "The resistivity times λ is 31.1 × 10⁻¹⁶ Ω m² along c, 34.1 along b and 35.4 along a, with a harmonic mean of 33.4."]}, "run_times": {"this_property": ["r²SCAN single point with band energies, 7 runs (16 atoms, 120 k-points): from 13 s (bands at 42 k-points) to 61 s (bands at 612 k-points) on 16 vCPUs (AMD EPYC), summing to 3.9 min.", "BoltzTraP2, band interpolation and Boltzmann transport, 4 runs (16 atoms): from 2 s (12 bands, 42 irreducible k-points) to 6 s (12 bands, 612 irreducible k-points) on 4 vCPUs, summing to 14 s.", "Together these used 63 vCPU-minutes."]}}